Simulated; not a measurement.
{"formula": "CuAuSeS3", "space_group": "P2_1/m", "property": "refractive index and optical absorption", "method": {"name": "r²SCAN by independent particles, moved to HSE06's gap, without excitons, local fields, phonons or spin–orbit coupling", "program": "dft", "known_error": "In our tests on 54 crystals with direct gaps over 1.2 eV, it missed the refractive index measured below the gap by 3% on average, while Abbe numbers were about a quarter too high, and absorption near the edge was often only half the measured."}, "notes": ["Local fields, which are strong in a molecule or a molecular ion, would lower the index most along its bonds, and can halve the birefringence. If p, d or f levels of Au form a band edge, spin–orbit coupling mixes them, which can brighten a weak or forbidden transition, though not one that parity forbids.", "The onsets share the error of HSE06's gap. In our tests on 80 compounds of Cu or Ag, HSE06 missed the measured gap by 0.35 eV on average, and was usually too narrow.", "Coordinates of k are in the reciprocal axes of the conventional cell.", "The remaining notes are on the crystal's structure and ground state.", "r²SCAN puts Cu's and Ag's filled d levels too high, so such a compound's gap is typically 0.6 to 1.1 eV too narrow, and can close."], "values": {"refractive_index_at_long_wavelengths": 3.4, "electronic_permittivity": 11.6, "refractive_index_at_589_nm": 4.57, "refractive_index_at_589_nm_by_polarisation": {"at 45° from a": 3.72, "at 38° from c": 4.82, "along b": 5.14}, "birefringence_at_long_wavelengths": 0.446, "birefringence_at_589_nm": 1.416, "abbe_number": null, "onset_of_direct_absorption_at_1_per_μm_eV": 1.56, "onset_above_band_gap_eV": 0.51, "onset_of_direct_absorption_at_10_per_μm_eV": 1.75, "direct_absorption_at_589_nm_per_μm": 29, "efficiency_of_an_ideal_solar_cell_0.5_μm_thick_by_direct_absorption_percent": 18.4}, "structure": {"cell": {"a": 4.621, "b": 6.937, "c": 7.746, "beta": 96.67}, "sites": [["Cu", "2e", 0.4333, 0.25, 0.3497], ["Au", "2a", 0, 0, 0], ["Se", "2e", 0.6463, 0.25, 0.0762], ["S", "2e", 0.5919, 0.25, 0.6392], ["S", "4f", 0.1271, 0.5137, 0.3071]], "relaxed_in": "r²SCAN", "starting_structure": "a calculated one from the Open Quantum Materials Database"}, "ground_state": {"method": "r²SCAN", "program": "dft", "energy_above_hull_meV_per_atom": 47, "magnetic_order": "none"}, "notes_on_the_results": {"notes": ["Every transition is moved up by 0.58 eV, which makes the least direct gap 1.55 eV, as in HSE06. The band gap in HSE06 is 1.05 eV, and without phonons nothing is absorbed between the two.", "The transition across r²SCAN's least direct gap, at a point near k = (0.24, 0.21, 0.14), is weak: its Kane energy 2|p|²/m is 0.07 eV, as a mean over polarisations. The first transition at that point whose mean Kane energy is 1 eV or more lies 0.41 eV higher.", "The polarisations' onsets lie close together: their spread, from where one reaches 1 per μm to where all do, is 0.07 eV.", "Up to 9 eV, the mean ε₂, smoothed by 0.1 eV, has peaks of 18 at 2.4 eV and 8.7 at 5.5 eV.", "Light of 589 nm lies above the direct gap, so the index there is the real part of a complex one, which we haven't tested and which can change fast with the wavelength. The mean index doesn't rise from 656 nm to 486, where it is 4.56 and 2.96, so it has no Abbe number.", "Sunlight (AM1.5G) offers 45.8 mA/cm² above the band gap of 1.05 eV, of which a film 500 nm thick on a mirror, with no reflection at its front, absorbs 26.9 by direct transitions. With only the radiative loss of a perfect absorber with that gap, a film's efficiency would be 18.4%. With so indirect a gap a real film also absorbs with a phonon's help, as silicon does, and could be far more efficient."]}, "run_times": {"this_property": ["HSE06 single point with band energies (12 atoms, 72 k-points, bands at 7 k-points): 30 s on 16 vCPUs (AMD EPYC).", "r²SCAN single point with independent-particle optics (12 atoms, 144 k-points, 72-point k-mesh for the optics, 120 bands, k·p interpolation between the k-points): 72 s on 4 vCPUs (AMD EPYC).", "r²SCAN single point with independent-particle optics (12 atoms, 144 k-points, 1 k-point for the optics, 18 empty bands): 35 s on 4 vCPUs (AMD EPYC).", "Together these used 15 vCPU-minutes."]}}